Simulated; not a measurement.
{"formula": "BaLaFeNbO6", "space_group": "I-4", "property": "magnetic ground state among collinear orders", "method": {"name": "r²SCAN+U (U = 2.5 eV on Fe)", "program": "dft", "known_error": "On oxides and halides with a U in our tests, it told rightly whether a magnet has a net moment or is an antiferromagnet in 158 of 184, missed measured ordered moments by 0.3 μB on average, and gave an order to 10 of 11 that really have none. Its competing phases and elements may have used any of our builds. Put on one zero, their energies agreed within 0.13 meV per atom in nine of ten, but about one magnetic run in fifty ended in another state."}, "notes": ["The moments are spins alone, and a site's is that within a sphere whose radius is about 0.4 of its atom's shortest bond.", "A label such as O1 counts that element's sites, in the structure's order.", "In our tests on oxides, the gap in r²SCAN with a U missed measured ones by 0.5 eV on average, and was about as often too wide as too narrow."], "caution": "Some of these results are doubtful; see the notes after them.", "values": {"magnetic_order": "antiferromagnetic", "kind_of_order_is_decided_in_this_method": true, "net_moment_μB_per_formula_unit": 0.0, "site_moments_μB": {"Fe": [3.43, -3.43], "O1": [0.04, -0.04]}, "list_of_orders": [{"order": "the ground state's order (spins opposed in half of the Fe–Fe pairs at 5.74 Å and half at 5.76 Å)", "energy_meV_per_magnetic_atom": -6.1}, {"order": "spins opposed in all of the Fe–Fe pairs at 5.74 Å and none at 5.76 Å", "energy_meV_per_magnetic_atom": -3.7}, {"order": "spins opposed in half of the Fe–Fe pairs at 5.74 Å and all at 5.76 Å", "energy_meV_per_magnetic_atom": -2.8}, {"order": "parallel spins", "energy_meV_per_magnetic_atom": 0}]}, "structure": {"cell": {"a": 5.759, "c": 8.1}, "sites": [["Ba", "2a", 0, 0, 0], ["La", "2b", 0, 0, 0.5], ["Fe", "2c", 0, 0.5, 0.25], ["Nb", "2d", 0, 0.5, 0.75], ["O", "4f", 0, 0.5, 0.503], ["O", "8g", 0.1843, 0.2098, 0.7282]], "relaxed_in": "r²SCAN+U (U = 2.5 eV on Fe)", "starting_structure": "a calculated one from the Alexandria database"}, "ground_state": {"method": "r²SCAN+U", "program": "dft", "energy_above_hull_meV_per_atom": 39}, "notes_on_the_results": {"notes": ["By their coarse meshes of k-points, the list's energies can be several meV off.", "The lowest calculated mixture of competing phases rests on the fitted energy of Fe, with which that metal's compounds are usually off by 0.1 eV for each of its atoms, and seldom by over 0.3. Alloys and other metal-rich compounds of Fe are left out in r²SCAN+U, and one of them might lower the mixture.", "Spins are opposed in half of the Fe–Fe pairs at 5.74 Å and in half at 5.76 Å. The spins form alternating (101) layers, 4.7 Å apart.", "This is the lowest state found from five collinear starts. The list's distances and energies, per Fe, are from rougher runs with fewer k-points, on the structure relaxed from parallel spins. With the full k-points, and relaxed only where that promised a gain, this state lies 6.1 meV per Fe below parallel spins. Relaxing this order promised next to no gain, so its structure is the one to which the parallel start relaxed. The list leaves out the state without moments, which lies at +1781.", "The electrons with a U may settle in several states, and this is the lowest that a search found in this cell. A run that starts from free atoms' orbitals, with high parallel spins, ends instead in a metal. That lies 64 meV per atom above the lowest state that a search of the orbitals finds, with both on a starting guess that a learned potential had relaxed and DFT hadn't."]}}